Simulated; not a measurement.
{"series": "Ions by the loss of NMe2 from Ge(NMe2)2X, in the gas", "what_changes": "the ligand X", "about": "These values are gathered from the members' own records, and the series may have further members that aren't given here. A pair of members is compared in the methods that have both. The methods disagree on it if two put it in opposite orders, each by more than any stated margin, and it's otherwise too close to tell if one is within that margin. Signs are counted likewise. A percentage is null where the mean size is within the margin. Agreement between methods doesn't show that they're right.", "quantities": [{"quantity": "the threshold at 0 K of dissociative attachment, with the electron on what is lost, in eV", "methods_and_checks": ["A threshold is the least energy that an electron has to bring for the parts at rest, with no barrier or resonance calculated, and a negative one means that the step gives out energy. Single points in PySCF, in a triple-zeta basis with diffuse functions (quadruple zeta for CCSD(T)), on ωB97X-D3(BJ) structures, with a shared spin–orbit shift and, unless the value is vertical, zero-point energy. A member may never have been made. Each ion has the lowest form that any start reached. Other isomers weren't searched for, and may lie lower. Thresholds of attachment aren't checked against measurements."], "members": [{"member": "e⁻ + GeH(NMe2)2 → GeH(NMe2) + NMe2⁻ (X = H)", "ωB97M-V": 0.73, "PBE0-D3(BJ)": 0.88, "r²SCAN-D4": 0.86, "B2GP-PLYP-D3(BJ)": 0.83, "CCSD(T)": 0.77}, {"member": "e⁻ + GeCl(NMe2)2 → GeCl(NMe2) + NMe2⁻ (X = Cl)", "ωB97M-V": 0.39, "PBE0-D3(BJ)": 0.52, "r²SCAN-D4": 0.5, "B2GP-PLYP-D3(BJ)": 0.49}, {"member": "e⁻ + Ge(NMe2)3 → Ge(NMe2)2 + NMe2⁻ (X = NMe2, dimethylamido)", "ωB97M-V": 0.53, "PBE0-D3(BJ)": 0.66, "r²SCAN-D4": 0.64, "B2GP-PLYP-D3(BJ)": 0.62}], "agreement": {"margin": 0.05, "all methods": {"on_each_member's_sign": {"agree": 3, "disagree": 0}, "on_each_pair's_order": {"agree": 3, "disagree": 0}}, "PBE0-D3(BJ) against ωB97M-V": {"on_each_member's_sign": {"agree": 3, "disagree": 0}, "on_each_pair's_order": {"agree": 3, "disagree": 0}, "mean_difference": 0.137, "mean_absolute_difference_as_percent_of_the_mean_size": 24.8, "mean_absolute_difference_in_changes_between_members_as_percent_of_their_mean_size": 5.9}, "r²SCAN-D4 against ωB97M-V": {"on_each_member's_sign": {"agree": 3, "disagree": 0}, "on_each_pair's_order": {"agree": 3, "disagree": 0}, "mean_difference": 0.117, "mean_absolute_difference_as_percent_of_the_mean_size": 21.2, "mean_absolute_difference_in_changes_between_members_as_percent_of_their_mean_size": 5.9}, "B2GP-PLYP-D3(BJ) against ωB97M-V": {"on_each_member's_sign": {"agree": 3, "disagree": 0}, "on_each_pair's_order": {"agree": 3, "disagree": 0}, "mean_difference": 0.0967, "mean_absolute_difference_as_percent_of_the_mean_size": 17.6, "mean_absolute_difference_in_changes_between_members_as_percent_of_their_mean_size": 2.9}}}, {"quantity": "the threshold at 0 K of dissociative ionisation, in eV", "methods_and_checks": ["A threshold is the least energy that an electron has to bring for the parts at rest, with no barrier or resonance calculated, and a negative one means that the step gives out energy. Single points in PySCF, in a triple-zeta basis with diffuse functions (quadruple zeta for CCSD(T)), on ωB97X-D3(BJ) structures, with a shared spin–orbit shift and, unless the value is vertical, zero-point energy. A member may never have been made. Each ion has the lowest form that any start reached. Other isomers weren't searched for, and may lie lower. The check that follows covers only the members that are marked as within it. On 16 measured thresholds of dissociative ionisation (of halomethanes, three hydrides and three carbonyls), ωB97M-V is off by a mean of 0.25 eV (2.1%), which passes the limit of 3% that was set beforehand, as do its trends."], "members": [{"member": "e⁻ + GeH(NMe2)2 → GeH(NMe2)⁺ + NMe2 + 2 e⁻ (X = H)", "ωB97M-V": 9.53, "PBE0-D3(BJ)": 9.5, "r²SCAN-D4": 9.44, "B2GP-PLYP-D3(BJ)": 9.53, "CCSD(T)": 9.62}, {"member": "e⁻ + GeCl(NMe2)2 → GeCl(NMe2)⁺ + NMe2 + 2 e⁻ (X = Cl)", "ωB97M-V": 9.19, "PBE0-D3(BJ)": 9.17, "r²SCAN-D4": 9.12, "B2GP-PLYP-D3(BJ)": 9.36}, {"member": "e⁻ + Ge(NMe2)3 → Ge(NMe2)2⁺ + NMe2 + 2 e⁻ (X = NMe2, dimethylamido)", "ωB97M-V": 8.34, "PBE0-D3(BJ)": 8.26, "r²SCAN-D4": 8.15, "B2GP-PLYP-D3(BJ)": 8.4}], "agreement": {"margin": 0.05, "all methods": {"on_each_member's_sign": {"agree": 3, "disagree": 0}, "on_each_pair's_order": {"agree": 3, "disagree": 0}}, "PBE0-D3(BJ) against ωB97M-V": {"on_each_member's_sign": {"agree": 3, "disagree": 0}, "on_each_pair's_order": {"agree": 3, "disagree": 0}, "mean_difference": -0.0433, "mean_absolute_difference_as_percent_of_the_mean_size": 0.5, "mean_absolute_difference_in_changes_between_members_as_percent_of_their_mean_size": 5.0}, "r²SCAN-D4 against ωB97M-V": {"on_each_member's_sign": {"agree": 3, "disagree": 0}, "on_each_pair's_order": {"agree": 3, "disagree": 0}, "mean_difference": -0.117, "mean_absolute_difference_as_percent_of_the_mean_size": 1.3, "mean_absolute_difference_in_changes_between_members_as_percent_of_their_mean_size": 10.1}, "B2GP-PLYP-D3(BJ) against ωB97M-V": {"on_each_member's_sign": {"agree": 3, "disagree": 0}, "on_each_pair's_order": {"agree": 3, "disagree": 0}, "mean_difference": 0.0767, "mean_absolute_difference_as_percent_of_the_mean_size": 0.8, "mean_absolute_difference_in_changes_between_members_as_percent_of_their_mean_size": 14.3}}}, {"quantity": "the threshold at 0 K of dissociative attachment, with the electron on what remains, in eV", "methods_and_checks": ["A threshold is the least energy that an electron has to bring for the parts at rest, with no barrier or resonance calculated, and a negative one means that the step gives out energy. Single points in PySCF, in a triple-zeta basis with diffuse functions (quadruple zeta for CCSD(T)), on ωB97X-D3(BJ) structures, with a shared spin–orbit shift and, unless the value is vertical, zero-point energy. A member may never have been made. Each ion has the lowest form that any start reached. Other isomers weren't searched for, and may lie lower. Thresholds of attachment aren't checked against measurements."], "members": [{"member": "e⁻ + GeH(NMe2)2 → GeH(NMe2)⁻ + NMe2 (X = H)", "ωB97M-V": 0.97, "PBE0-D3(BJ)": 0.95, "r²SCAN-D4": 0.86, "B2GP-PLYP-D3(BJ)": 1.1, "CCSD(T)": 1.05}, {"member": "e⁻ + GeCl(NMe2)2 → GeCl(NMe2)⁻ + NMe2 (X = Cl)", "ωB97M-V": 0.31, "PBE0-D3(BJ)": 0.34, "r²SCAN-D4": 0.28, "B2GP-PLYP-D3(BJ)": 0.46}, {"member": "e⁻ + Ge(NMe2)3 → Ge(NMe2)2⁻ + NMe2 (X = NMe2, dimethylamido)", "ωB97M-V": 0.97, "PBE0-D3(BJ)": 0.94, "r²SCAN-D4": 0.86, "B2GP-PLYP-D3(BJ)": 1.08}], "agreement": {"margin": 0.05, "all methods": {"on_each_member's_sign": {"agree": 3, "disagree": 0}, "on_each_pair's_order": {"agree": 2, "disagree": 0, "too_close_to_tell": 1}}, "PBE0-D3(BJ) against ωB97M-V": {"on_each_member's_sign": {"agree": 3, "disagree": 0}, "on_each_pair's_order": {"agree": 2, "disagree": 0, "too_close_to_tell": 1}, "mean_difference": -0.00667, "mean_absolute_difference_as_percent_of_the_mean_size": 3.6, "mean_absolute_difference_in_changes_between_members_as_percent_of_their_mean_size": 9.1}, "r²SCAN-D4 against ωB97M-V": {"on_each_member's_sign": {"agree": 3, "disagree": 0}, "on_each_pair's_order": {"agree": 2, "disagree": 0, "too_close_to_tell": 1}, "mean_difference": -0.0833, "mean_absolute_difference_as_percent_of_the_mean_size": 11.1, "mean_absolute_difference_in_changes_between_members_as_percent_of_their_mean_size": 12.1}, "B2GP-PLYP-D3(BJ) against ωB97M-V": {"on_each_member's_sign": {"agree": 3, "disagree": 0}, "on_each_pair's_order": {"agree": 2, "disagree": 0, "too_close_to_tell": 1}, "mean_difference": 0.13, "mean_absolute_difference_as_percent_of_the_mean_size": 17.3, "mean_absolute_difference_in_changes_between_members_as_percent_of_their_mean_size": 6.1}}}]}